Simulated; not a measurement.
{"material": "ScGa₂ on CdSe(000-1)", "family": "metallic compounds on III–V and II–VI semiconductors", "design": {"semiconductor": "CdSe", "face": "(000-1)", "contact": "ScGa2"}, "name": "ScGa₂ on CdSe(000-1)", "semiconductor": "CdSe", "semiconductor_face": "(000-1)", "contact": "ScGa2", "contact_structure": "relaxed from COD 1523235", "contact_space_group": "Imma", "spin": "none, so any magnetic order is left out", "terminating_element": null, "segregated_element": null, "method": "Periodic cells of alternating semiconductor and contact, each with two interfaces and its own orientation of the contact, which takes the strain. The learned potential PET-MAD chose each cell's endings and arrangement. Our DFT code then relaxed all but the semiconductor's middle in r²SCAN (PAW, 480 eV). A barrier joins r²SCAN's Fermi level to the bulk's HSE06 band edges through the electrostatic potential in that middle, with spin–orbit coupling in the valence edge. It is the named face's, and the interface energy is the mean of that face's and the opposite one's. The interface energy is against the bulk semiconductor and the strained contact, whose strain energy is the learned potential's, at the chemical potentials given, and against the pure element for any added atoms. A relaxation has settled once its forces are under 0.12 eV/Å and the next step promises under 0.03 eV, or once they are under 0.35 eV/Å and two steps have gained under 0.03 eV.", "check_against_measurements": {"summary": "This method failed its comparison with measurements on such contacts. Against 47 published barriers of cleanly laid contacts on III–V crystals, nearly all pure metals and two on an antimony-covered face, it was 0.30 eV off (root mean square), and 0.19 eV too low on average. The difference between two contacts on one crystal was 0.22 eV off, which is worse than the 0.17 eV of predicting none, though the difference between two semiconductors under one metal did beat that. These compounds, the ordered alloys and interface energies are unchecked. So these values are this method's, and aren't known to be a real contact's.", "properties": {}}, "notes": ["a negative interface energy may mean that the two crystals gain by reacting, or may come from a free chemical potential's being put in the middle of its range. The barrier is that of the arrangements found, and another search could give a different one", "on this polar face the barrier is rough, as the potential's slope in the semiconductor's middle is followed in a straight line to the face", "every interface is clean and at 0 K; the search lets the outer 3 to 4 Å of each crystal mix, which for a reactive metal can take up most or all of the contact, as that may be only 11 Å thick", "the search is short and can miss the lowest arrangement, and the barriers have no image lowering or band bending", "the k-mesh is shifted to leave out the zone's centre, so states at a band's very edge aren't sampled; a negative barrier means that the Fermi level lies in the band, and its size is rough", "VASP supplied the band edges' small steps from the k-mesh to the true extrema, and the spin–orbit shift", "the search could add or remove outer atoms, so the element that meets the contact needn't be the one that usually ends this face", "the comparison with measurements above has no II–VI crystal; in a separate one, electron barriers on ZnS, ZnTe and CdTe were nearly 0.4 eV too low"], "caution": "Some of these results are doubtful; see the notes after them.", "electron_barrier_eV": 0.28, "hole_barrier_eV": 1.14, "hse06_band_gap_eV": 1.41, "interface_energy_J_per_m2": -0.32, "values_are": "means over the cells", "cells_without_a_result": 0, "barrier_standard_error_eV": 0.34, "barrier_standard_error_is": "from these cells' scatter", "chemical_potentials_against_the_elements_eV": {"Cd": -0.76, "Se": -0.76, "Sc": -0.96, "Ga": -0.48}, "cells": [{"contact_face": "(010)", "contact_strains_percent": [6.3, -4.3], "area_angstrom2": 65.4, "formula": "Cd28Ga32Sc19Se34", "electron_barrier_eV": 0.21, "hole_barrier_eV": 1.2, "interface_energy_J_per_m2": -0.55, "rough_electron_barrier_at_the_opposite_face_eV": -0.21, "k_mesh": [4, 4, 1], "largest_force_eV_per_angstrom": 0.059, "relaxation_settled": true, "thickest_mixed_layer_angstrom": 0.0, "contact_atoms": 51, "contact_atoms_over_3.6_angstrom_from_the_semiconductors": 38, "structure_from_the_learned_potential": {"lattice_angstrom": [[8.692, 0.0, 0.0], [4.346, 7.528, 0.0], [4.319, 0.01, 42.565]], "species": ["Sc", "Sc", "Sc", "Sc", "Ga", "Ga", "Ga", "Ga", "Ga", "Ga", "Ga", "Ga", "Sc", "Sc", "Sc", "Sc", "Se", "Se", "Se", "Se", "Cd", "Cd", "Cd", "Cd", "Se", "Se", "Se", "Se", "Cd", "Cd", "Cd", "Cd", "Se", "Se", "Se", "Se", "Cd", "Cd", "Cd", "Cd", "Se", "Se", "Se", "Se", "Cd", "Cd", "Cd", "Cd", "Se", "Se", "Se", "Se", "Cd", "Cd", "Cd", "Cd", "Se", "Se", "Se", "Se", "Cd", "Cd", "Cd", "Cd", "Se", "Se", "Se", "Se", "Cd", "Cd", "Cd", "Cd", "Se", "Se", "Se", "Se", "Se", "Se", "Sc", "Sc", "Sc", "Ga", "Ga", "Ga", "Ga", "Ga", "Ga", "Ga", "Ga", "Sc", "Sc", "Sc", "Sc", "Ga", "Ga", "Ga", "Ga", "Ga", "Ga", "Ga", "Ga", "Sc", "Sc", "Sc", "Sc", "Ga", "Ga", "Ga", "Ga", "Ga", "Ga", "Ga", "Ga"], "cartesian_positions_angstrom": [[8.685, 5.017, -16.809], [4.334, 5.021, -16.809], [6.512, 1.251, -16.81], [2.161, 1.254, -16.809], [13.03, 7.529, -15.519], [8.684, 7.529, -15.521], [10.857, 3.764, -15.517], [6.51, 3.763, -15.522], [6.511, 6.272, -14.84], [4.338, 2.509, -14.835], [10.856, 6.273, -14.838], [8.682, 2.509, -14.836], [8.68, 5.015, -13.166], [4.335, 5.014, -13.166], [6.508, 1.253, -13.167], [2.161, 1.252, -13.167], [8.68, 7.529, -11.978], [13.027, 7.528, -11.979], [10.854, 3.765, -11.978], [6.507, 3.766, -11.976], [4.348, 0.002, -9.286], [4.348, 7.53, -9.286], [10.868, 3.766, -9.284], [6.521, 3.766, -9.284], [6.52, 1.257, -8.437], [8.693, 5.021, -8.436], [2.174, 1.257, -8.437], [4.347, 5.021, -8.436], [6.519, 1.255, -5.757], [8.692, 5.018, -5.757], [2.173, 1.255, -5.757], [4.346, 5.018, -5.757], [0.0, 0.0, -4.877], [2.173, 3.764, -4.877], [4.346, 0.0, -4.877], [6.519, 3.764, -4.877], [0.0, 0.0, -2.212], [2.173, 3.764, -2.212], [4.346, 0.0, -2.212], [6.519, 3.764, -2.212], [6.519, 1.255, -1.332], [8.692, 5.018, -1.332], [2.173, 1.255, -1.332], [4.346, 5.018, -1.332], [6.519, 1.255, 1.332], [8.692, 5.018, 1.332], [2.173, 1.255, 1.332], [4.346, 5.018, 1.332], [0.0, 0.0, 2.212], [2.173, 3.764, 2.212], [4.346, 0.0, 2.212], [6.519, 3.764, 2.212], [0.0, 0.0, 4.877], [2.173, 3.764, 4.877], [4.346, 0.0, 4.877], [6.519, 3.764, 4.877], [6.519, 1.255, 5.757], [8.692, 5.018, 5.757], [2.173, 1.255, 5.757], [4.346, 5.018, 5.757], [6.55, 1.226, 8.41], [8.732, 5.005, 8.41], [2.146, 1.268, 8.407], [4.313, 5.036, 8.411], [6.518, 3.764, 9.176], [4.338, 0.003, 9.236], [8.704, -0.002, 9.368], [10.871, 3.751, 9.369], [6.389, 3.835, 11.778], [8.709, 7.51, 11.849], [4.358, 7.399, 12.037], [2.284, 3.804, 12.038], [6.47, 1.318, 12.738], [8.61, 5.02, 12.742], [2.265, 1.191, 12.965], [4.416, 4.97, 13.013], [10.903, 6.248, 15.068], [8.653, 2.521, 15.114], [6.318, 1.267, 15.409], [8.586, 5.174, 15.414], [2.235, 1.207, 15.627], [4.305, 2.624, 16.874], [6.396, 6.233, 16.873], [10.812, 6.29, 17.509], [8.646, 2.518, 17.604], [6.422, 3.805, 17.779], [4.227, 0.056, 17.767], [2.196, 3.748, 17.889], [4.361, 7.493, 17.887], [6.455, 1.263, 19.096], [8.64, 5.046, 19.096], [4.315, 5.023, 19.159], [2.137, 1.263, 19.18], [6.485, 6.282, 21.06], [10.829, 6.283, 21.05], [8.665, 0.009, 20.643], [4.305, 0.011, 20.605], [10.832, 3.768, 20.648], [6.478, 3.777, 20.625], [4.31, 2.516, 21.058], [8.65, 2.521, 21.07], [8.66, 5.022, 22.445], [4.304, 5.028, 22.46], [2.127, 1.266, 22.459], [6.487, 1.26, 22.445], [8.653, 2.52, 23.926], [4.312, 2.516, 23.903], [6.482, 3.774, 24.228], [10.83, 3.773, 24.23], [4.31, 0.009, 24.224], [8.657, 0.008, 24.23], [10.827, 6.284, 23.912], [6.486, 6.281, 23.905]]}, "structure_relaxed_in_r2scan": {"lattice_angstrom": [[8.692, 0.0, 0.0], [4.346, 7.528, 0.0], [4.318, 0.011, 42.515]], "species": ["Sc", "Sc", "Sc", "Sc", "Ga", "Ga", "Ga", "Ga", "Ga", "Ga", "Ga", "Ga", "Sc", "Sc", "Sc", "Sc", "Se", "Se", "Se", "Se", "Cd", "Cd", "Cd", "Cd", "Se", "Se", "Se", "Se", "Cd", "Cd", "Cd", "Cd", "Se", "Se", "Se", "Se", "Cd", "Cd", "Cd", "Cd", "Se", "Se", "Se", "Se", "Cd", "Cd", "Cd", "Cd", "Se", "Se", "Se", "Se", "Cd", "Cd", "Cd", "Cd", "Se", "Se", "Se", "Se", "Cd", "Cd", "Cd", "Cd", "Se", "Se", "Se", "Se", "Cd", "Cd", "Cd", "Cd", "Se", "Se", "Se", "Se", "Se", "Se", "Sc", "Sc", "Sc", "Ga", "Ga", "Ga", "Ga", "Ga", "Ga", "Ga", "Ga", "Sc", "Sc", "Sc", "Sc", "Ga", "Ga", "Ga", "Ga", "Ga", "Ga", "Ga", "Ga", "Sc", "Sc", "Sc", "Sc", "Ga", "Ga", "Ga", "Ga", "Ga", "Ga", "Ga", "Ga"], "cartesian_positions_angstrom": [[8.678, 5.01, -16.784], [4.322, 5.015, -16.789], [6.509, 1.25, -16.787], [2.148, 1.253, -16.788], [13.028, 7.527, -15.453], [8.682, 7.531, -15.458], [10.855, 3.763, -15.453], [6.508, 3.767, -15.457], [6.508, 6.276, -14.843], [4.336, 2.513, -14.844], [10.855, 6.272, -14.843], [8.681, 2.508, -14.839], [8.684, 5.019, -13.186], [4.34, 5.021, -13.187], [6.514, 1.258, -13.188], [2.166, 1.258, -13.186], [8.682, 7.529, -11.969], [13.029, 7.53, -11.969], [10.856, 3.766, -11.969], [6.509, 3.765, -11.968], [4.351, 0.006, -9.298], [4.352, 7.534, -9.296], [10.871, 3.77, -9.296], [6.525, 3.77, -9.296], [6.522, 1.259, -8.422], [8.696, 5.023, -8.421], [2.177, 1.26, -8.422], [4.35, 5.024, -8.422], [6.519, 1.255, -5.757], [8.692, 5.018, -5.757], [2.173, 1.255, -5.757], [4.346, 5.018, -5.757], [0.0, 0.0, -4.877], [2.173, 3.764, -4.877], [4.346, 0.0, -4.877], [6.519, 3.764, -4.877], [0.0, 0.0, -2.212], [2.173, 3.764, -2.212], [4.346, 0.0, -2.212], [6.519, 3.764, -2.212], [6.519, 1.255, -1.332], [8.692, 5.018, -1.332], [2.173, 1.255, -1.332], [4.346, 5.018, -1.332], [6.519, 1.255, 1.332], [8.692, 5.018, 1.332], [2.173, 1.255, 1.332], [4.346, 5.018, 1.332], [0.0, 0.0, 2.212], [2.173, 3.764, 2.212], [4.346, 0.0, 2.212], [6.519, 3.764, 2.212], [0.0, 0.0, 4.877], [2.173, 3.764, 4.877], [4.346, 0.0, 4.877], [6.519, 3.764, 4.877], [6.519, 1.255, 5.757], [8.692, 5.018, 5.757], [2.173, 1.255, 5.757], [4.346, 5.018, 5.757], [6.545, 1.227, 8.423], [8.725, 5.002, 8.423], [2.14, 1.267, 8.424], [4.307, 5.036, 8.432], [6.515, 3.762, 9.175], [4.338, 0.001, 9.227], [8.697, 0.001, 9.365], [10.864, 3.753, 9.363], [6.405, 3.823, 11.804], [8.719, 7.507, 11.869], [4.342, 7.432, 12.067], [2.257, 3.81, 12.065], [6.458, 1.322, 12.776], [8.601, 5.024, 12.769], [2.264, 1.196, 12.942], [4.408, 4.981, 12.976], [10.866, 6.264, 15.067], [8.672, 2.515, 15.09], [6.343, 1.259, 15.496], [8.59, 5.154, 15.486], [2.233, 1.21, 15.626], [4.299, 2.593, 16.954], [6.428, 6.261, 16.966], [10.821, 6.288, 17.52], [8.646, 2.52, 17.587], [6.413, 3.817, 17.703], [4.244, 0.051, 17.739], [2.212, 3.741, 17.856], [4.385, 7.498, 17.856], [6.474, 1.259, 19.122], [8.652, 5.021, 19.124], [4.298, 5.031, 19.176], [2.144, 1.263, 19.191], [6.479, 6.28, 21.004], [10.823, 6.284, 20.961], [8.66, 0.01, 20.718], [4.307, 0.016, 20.667], [10.831, 3.768, 20.719], [6.472, 3.786, 20.664], [4.309, 2.515, 20.993], [8.645, 2.523, 20.967], [8.654, 5.029, 22.45], [4.292, 5.024, 22.465], [2.122, 1.263, 22.465], [6.48, 1.26, 22.448], [8.647, 2.52, 23.882], [4.305, 2.517, 23.886], [6.479, 3.773, 24.209], [10.828, 3.777, 24.216], [4.308, 0.009, 24.209], [8.653, 0.014, 24.218], [10.82, 6.282, 23.889], [6.476, 6.279, 23.883]]}}, {"contact_face": "(011)", "contact_strains_percent": [4.1, -6.4], "area_angstrom2": 81.8, "formula": "Cd33Ga38Sc24Se41", "electron_barrier_eV": 0.9, "hole_barrier_eV": 0.51, "interface_energy_J_per_m2": -0.33, "rough_electron_barrier_at_the_opposite_face_eV": -0.27, "k_mesh": [4, 4, 1], "largest_force_eV_per_angstrom": 0.061, "relaxation_settled": true, "thickest_mixed_layer_angstrom": 0.3, "contact_atoms": 62, "contact_atoms_over_3.6_angstrom_from_the_semiconductors": 44, "structure_from_the_learned_potential": {"lattice_angstrom": [[6.519, 3.764, 0.0], [-8.692, 7.528, 0.0], [1.837, -2.626, 40.328]], "species": ["Ga", "Ga", "Ga", "Ga", "Sc", "Sc", "Sc", "Sc", "Ga", "Ga", "Ga", "Ga", "Ga", "Sc", "Sc", "Sc", "Ga", "Sc", "Se", "Se", "Se", "Se", "Se", "Se", "Se", "Cd", "Cd", "Cd", "Cd", "Cd", "Se", "Se", "Se", "Se", "Se", "Cd", "Cd", "Cd", "Cd", "Cd", "Se", "Se", "Se", "Se", "Se", "Cd", "Cd", "Cd", "Cd", "Cd", "Se", "Se", "Se", "Se", "Se", "Cd", "Cd", "Cd", "Cd", "Cd", "Se", "Se", "Se", "Se", "Se", "Cd", "Cd", "Cd", "Cd", "Cd", "Se", "Se", "Se", "Se", "Se", "Cd", "Cd", "Cd", "Cd", "Cd", "Se", "Se", "Se", "Se", "Se", "Cd", "Cd", "Cd", "Se", "Se", "Se", "Ga", "Se", "Ga", "Sc", "Sc", "Sc", "Sc", "Ga", "Ga", "Ga", "Sc", "Ga", "Sc", "Ga", "Sc", "Ga", "Sc", "Ga", "Ga", "Ga", "Ga", "Ga", "Ga", "Ga", "Ga", "Ga", "Ga", "Ga", "Ga", "Sc", "Sc", "Sc", "Sc", "Sc", "Sc", "Sc", "Sc", "Ga", "Ga", "Ga", "Ga", "Ga", "Ga", "Ga", "Ga"], "cartesian_positions_angstrom": [[-1.787, 4.993, -16.741], [-0.723, 8.781, -16.689], [3.554, 5.05, -16.696], [-6.158, 8.788, -16.67], [-3.853, 10.062, -15.718], [-0.556, 2.404, -15.715], [-4.904, 6.215, -15.689], [0.522, 6.212, -15.678], [-2.309, 7.236, -15.646], [-7.771, 7.256, -15.629], [-3.393, 3.546, -15.596], [2.003, 3.485, -15.582], [-0.626, 0.656, -13.582], [3.066, 5.301, -13.546], [-6.323, 8.784, -13.519], [-2.329, 5.406, -13.418], [-0.076, 3.507, -13.279], [-1.092, 8.835, -13.332], [-3.798, 9.552, -13.218], [-5.065, 6.164, -13.146], [0.463, 6.365, -13.134], [1.989, 3.44, -11.911], [-2.346, 3.301, -11.842], [-7.811, 7.418, -11.785], [-2.131, 7.202, -11.409], [-0.224, 7.467, -9.405], [-2.286, 3.781, -9.2], [-2.084, 11.416, -9.164], [2.147, 3.708, -9.2], [-4.095, 7.456, -9.457], [2.38, 1.2, -8.456], [-4.516, 4.993, -8.524], [-2.18, 8.921, -8.338], [4.338, 5.002, -8.442], [-0.044, 4.987, -8.451], [2.173, 1.255, -5.757], [-4.346, 5.018, -5.757], [-2.173, 8.782, -5.757], [4.346, 5.018, -5.757], [0.0, 5.018, -5.757], [-4.346, 7.528, -4.877], [-2.173, 3.764, -4.877], [0.0, 7.528, -4.877], [0.0, 0.0, -4.877], [2.173, 3.764, -4.877], [-4.346, 7.528, -2.212], [-2.173, 3.764, -2.212], [0.0, 7.528, -2.212], [0.0, 0.0, -2.212], [2.173, 3.764, -2.212], [2.173, 1.255, -1.332], [-4.346, 5.018, -1.332], [-2.173, 8.782, -1.332], [4.346, 5.018, -1.332], [0.0, 5.018, -1.332], [2.173, 1.255, 1.332], [-4.346, 5.018, 1.332], [-2.173, 8.782, 1.332], [4.346, 5.018, 1.332], [0.0, 5.018, 1.332], [-4.346, 7.528, 2.212], [-2.173, 3.764, 2.212], [0.0, 7.528, 2.212], [0.0, 0.0, 2.212], [2.173, 3.764, 2.212], [-4.346, 7.528, 4.877], [-2.173, 3.764, 4.877], [0.0, 7.528, 4.877], [0.0, 0.0, 4.877], [2.173, 3.764, 4.877], [2.173, 1.255, 5.757], [-4.346, 5.018, 5.757], [-2.173, 8.782, 5.757], [4.346, 5.018, 5.757], [0.0, 5.018, 5.757], [2.215, 1.254, 8.379], [-4.379, 4.81, 8.456], [-2.061, 8.66, 8.42], [4.381, 5.225, 8.431], [-0.223, 5.098, 8.441], [2.157, 3.807, 9.091], [-0.025, 7.498, 9.467], [-2.207, 3.798, 9.531], [-8.674, 7.501, 9.196], [-4.35, 7.494, 9.317], [2.376, 3.387, 11.584], [0.509, 0.525, 11.654], [-4.523, 7.582, 11.888], [4.529, 4.915, 12.561], [1.086, 8.237, 12.657], [-0.203, 4.608, 12.67], [1.971, 1.563, 13.572], [-1.996, 9.461, 13.822], [-3.146, 7.055, 14.183], [-0.311, 6.678, 14.327], [-1.298, 2.876, 14.38], [-5.925, 6.486, 14.378], [4.252, 3.036, 14.377], [-3.974, 3.896, 14.458], [1.503, 4.086, 14.413], [-4.456, 8.213, 16.315], [1.417, 1.811, 16.303], [5.341, 4.614, 16.422], [-1.895, 9.217, 16.43], [0.953, 8.308, 16.446], [-2.918, 5.555, 16.468], [-0.105, 4.524, 16.446], [2.494, 5.618, 16.479], [3.779, 2.962, 17.405], [-6.136, 6.804, 17.422], [-0.598, 6.747, 17.511], [-1.701, 3.038, 17.554], [-2.876, 7.605, 18.511], [-8.327, 7.647, 18.46], [1.509, 3.822, 18.453], [-3.982, 3.861, 18.526], [0.95, 6.049, 19.519], [-4.526, 6.105, 19.47], [-3.407, 9.853, 19.477], [-0.135, 2.343, 19.522], [-0.62, 8.903, 19.603], [-6.042, 8.893, 19.587], [3.745, 5.128, 19.598], [-1.707, 5.143, 19.636], [-3.246, 7.797, 21.492], [0.018, 0.257, 21.487], [1.119, 4.023, 21.502], [-4.329, 4.032, 21.489], [3.9, 3.063, 21.57], [-1.529, 3.085, 21.605], [-0.444, 6.837, 21.598], [-5.871, 6.822, 21.588], [-0.988, 9.078, 22.58], [2.308, 1.518, 22.602], [3.39, 5.296, 22.601], [-2.062, 5.316, 22.632]]}, "structure_relaxed_in_r2scan": {"lattice_angstrom": [[6.519, 3.764, 0.0], [-8.692, 7.528, 0.0], [1.842, -2.618, 40.317]], "species": ["Ga", "Ga", "Ga", "Ga", "Sc", "Sc", "Sc", "Sc", "Ga", "Ga", "Ga", "Ga", "Ga", "Sc", "Sc", "Sc", "Ga", "Sc", "Se", "Se", "Se", "Se", "Se", "Se", "Se", "Cd", "Cd", "Cd", "Cd", "Cd", "Se", "Se", "Se", "Se", "Se", "Cd", "Cd", "Cd", "Cd", "Cd", "Se", "Se", "Se", "Se", "Se", "Cd", "Cd", "Cd", "Cd", "Cd", "Se", "Se", "Se", "Se", "Se", "Cd", "Cd", "Cd", "Cd", "Cd", "Se", "Se", "Se", "Se", "Se", "Cd", "Cd", "Cd", "Cd", "Cd", "Se", "Se", "Se", "Se", "Se", "Cd", "Cd", "Cd", "Cd", "Cd", "Se", "Se", "Se", "Se", "Se", "Cd", "Cd", "Cd", "Se", "Se", "Se", "Ga", "Se", "Ga", "Sc", "Sc", "Sc", "Sc", "Ga", "Ga", "Ga", "Sc", "Ga", "Sc", "Ga", "Sc", "Ga", "Sc", "Ga", "Ga", "Ga", "Ga", "Ga", "Ga", "Ga", "Ga", "Ga", "Ga", "Ga", "Ga", "Sc", "Sc", "Sc", "Sc", "Sc", "Sc", "Sc", "Sc", "Ga", "Ga", "Ga", "Ga", "Ga", "Ga", "Ga", "Ga"], "cartesian_positions_angstrom": [[-1.812, 5.0, -16.707], [-0.74, 8.778, -16.662], [3.538, 5.044, -16.681], [-6.145, 8.798, -16.656], [-3.855, 10.088, -15.687], [-0.622, 2.458, -15.685], [-4.934, 6.239, -15.669], [0.477, 6.243, -15.651], [-2.33, 7.252, -15.637], [-7.76, 7.269, -15.651], [-3.427, 3.534, -15.607], [1.978, 3.483, -15.578], [-0.554, 0.627, -13.624], [3.043, 5.327, -13.538], [-6.295, 8.751, -13.522], [-2.283, 5.383, -13.43], [0.01, 3.488, -13.305], [-1.094, 8.834, -13.329], [-3.801, 9.539, -13.203], [-5.048, 6.148, -13.136], [0.44, 6.376, -13.102], [2.003, 3.426, -11.898], [-2.286, 3.254, -11.867], [-7.801, 7.404, -11.766], [-2.144, 7.183, -11.398], [-0.242, 7.476, -9.414], [-2.299, 3.781, -9.22], [-2.099, 11.421, -9.187], [2.134, 3.704, -9.198], [-4.111, 7.467, -9.473], [2.374, 1.197, -8.442], [-4.53, 4.991, -8.531], [-2.193, 8.93, -8.33], [4.329, 5.008, -8.436], [-0.056, 4.991, -8.448], [2.173, 1.255, -5.757], [-4.346, 5.018, -5.757], [-2.173, 8.782, -5.757], [4.346, 5.018, -5.757], [0.0, 5.018, -5.757], [-4.346, 7.528, -4.877], [-2.173, 3.764, -4.877], [0.0, 7.528, -4.877], [0.0, 0.0, -4.877], [2.173, 3.764, -4.877], [-4.346, 7.528, -2.212], [-2.173, 3.764, -2.212], [0.0, 7.528, -2.212], [0.0, 0.0, -2.212], [2.173, 3.764, -2.212], [2.173, 1.255, -1.332], [-4.346, 5.018, -1.332], [-2.173, 8.782, -1.332], [4.346, 5.018, -1.332], [0.0, 5.018, -1.332], [2.173, 1.255, 1.332], [-4.346, 5.018, 1.332], [-2.173, 8.782, 1.332], [4.346, 5.018, 1.332], [0.0, 5.018, 1.332], [-4.346, 7.528, 2.212], [-2.173, 3.764, 2.212], [0.0, 7.528, 2.212], [0.0, 0.0, 2.212], [2.173, 3.764, 2.212], [-4.346, 7.528, 4.877], [-2.173, 3.764, 4.877], [0.0, 7.528, 4.877], [0.0, 0.0, 4.877], [2.173, 3.764, 4.877], [2.173, 1.255, 5.757], [-4.346, 5.018, 5.757], [-2.173, 8.782, 5.757], [4.346, 5.018, 5.757], [0.0, 5.018, 5.757], [2.212, 1.237, 8.388], [-4.371, 4.812, 8.457], [-2.057, 8.661, 8.425], [4.376, 5.211, 8.436], [-0.212, 5.084, 8.446], [2.158, 3.796, 9.101], [-0.016, 7.489, 9.447], [-2.204, 3.79, 9.519], [-8.682, 7.492, 9.205], [-4.341, 7.483, 9.325], [2.38, 3.401, 11.611], [0.523, 0.485, 11.684], [-4.486, 7.496, 11.896], [4.54, 4.915, 12.558], [1.108, 8.236, 12.618], [-0.225, 4.625, 12.663], [2.007, 1.56, 13.554], [-1.977, 9.479, 13.806], [-3.125, 7.098, 14.235], [-0.273, 6.673, 14.309], [-1.319, 2.89, 14.352], [-5.934, 6.482, 14.366], [4.256, 3.042, 14.376], [-4.008, 3.969, 14.474], [1.462, 4.015, 14.413], [-4.459, 8.216, 16.312], [1.445, 1.786, 16.301], [5.35, 4.618, 16.42], [-1.881, 9.201, 16.42], [0.962, 8.283, 16.46], [-2.903, 5.565, 16.467], [-0.104, 4.533, 16.459], [2.51, 5.581, 16.447], [3.806, 2.964, 17.397], [-6.128, 6.793, 17.41], [-0.607, 6.754, 17.505], [-1.718, 3.038, 17.534], [-2.861, 7.609, 18.52], [-8.307, 7.647, 18.452], [1.533, 3.817, 18.452], [-3.958, 3.859, 18.51], [0.964, 6.068, 19.521], [-4.511, 6.111, 19.468], [-3.38, 9.864, 19.484], [-0.131, 2.36, 19.521], [-0.615, 8.92, 19.619], [-6.026, 8.903, 19.595], [3.748, 5.152, 19.62], [-1.677, 5.141, 19.639], [-3.264, 7.808, 21.493], [0.003, 0.266, 21.474], [1.09, 4.028, 21.492], [-4.351, 4.039, 21.479], [3.884, 3.076, 21.564], [-1.549, 3.079, 21.618], [-0.468, 6.848, 21.6], [-5.872, 6.816, 21.574], [-1.016, 9.107, 22.573], [2.284, 1.534, 22.589], [3.34, 5.313, 22.608], [-2.083, 5.327, 22.622]]}}, {"contact_face": "(112)", "contact_strains_percent": [4.1, -3.5], "area_angstrom2": 81.8, "formula": "Cd35Ga36Sc21Se43", "electron_barrier_eV": -0.28, "hole_barrier_eV": 1.7, "interface_energy_J_per_m2": -0.09, "rough_electron_barrier_at_the_opposite_face_eV": -0.17, "k_mesh": [4, 4, 1], "largest_force_eV_per_angstrom": 0.074, "relaxation_settled": true, "thickest_mixed_layer_angstrom": 0.3, "contact_atoms": 57, "contact_atoms_over_3.6_angstrom_from_the_semiconductors": 35, "structure_from_the_learned_potential": {"lattice_angstrom": [[6.519, 3.764, 0.0], [-8.692, 7.528, 0.0], [-3.021, -1.675, 40.52]], "species": ["Ga", "Ga", "Sc", "Sc", "Ga", "Ga", "Ga", "Ga", "Ga", "Ga", "Ga", "Ga", "Ga", "Sc", "Sc", "Sc", "Sc", "Se", "Sc", "Se", "Se", "Se", "Se", "Se", "Cd", "Cd", "Cd", "Cd", "Cd", "Se", "Se", "Se", "Se", "Se", "Cd", "Cd", "Cd", "Cd", "Cd", "Se", "Se", "Se", "Se", "Se", "Cd", "Cd", "Cd", "Cd", "Cd", "Se", "Se", "Se", "Se", "Se", "Cd", "Cd", "Cd", "Cd", "Cd", "Se", "Se", "Se", "Se", "Se", "Cd", "Cd", "Cd", "Cd", "Cd", "Se", "Se", "Se", "Se", "Se", "Cd", "Cd", "Cd", "Cd", "Cd", "Se", "Se", "Se", "Se", "Se", "Cd", "Cd", "Cd", "Cd", "Cd", "Se", "Se", "Se", "Se", "Se", "Ga", "Sc", "Se", "Sc", "Se", "Sc", "Sc", "Ga", "Ga", "Ga", "Ga", "Ga", "Ga", "Ga", "Ga", "Sc", "Sc", "Sc", "Sc", "Ga", "Ga", "Ga", "Ga", "Ga", "Ga", "Ga", "Ga", "Sc", "Sc", "Sc", "Sc", "Ga", "Ga", "Ga", "Ga", "Ga", "Ga", "Ga", "Ga", "Sc", "Sc"], "cartesian_positions_angstrom": [[0.772, 6.341, -17.05], [-3.263, 10.26, -16.59], [-4.02, 4.973, -16.606], [0.479, 1.365, -16.588], [-3.405, 7.779, -16.134], [1.34, 4.02, -15.97], [-6.724, 6.754, -15.233], [3.114, 1.902, -15.164], [-1.531, 3.293, -15.096], [-1.88, 6.084, -14.954], [4.432, 4.469, -15.008], [0.067, 7.826, -14.886], [2.347, 6.296, -14.908], [-3.045, 9.764, -13.544], [0.235, 4.97, -13.237], [-4.43, 5.001, -12.95], [-6.64, 8.203, -12.775], [-0.547, 9.32, -12.496], [3.709, 5.504, -12.478], [-4.11, 7.661, -12.133], [2.096, 3.317, -12.07], [-0.531, 0.521, -11.852], [-2.011, 4.272, -11.877], [1.35, 6.651, -11.52], [-4.274, 7.607, -9.406], [2.104, 3.714, -9.376], [-2.212, 11.311, -9.236], [0.111, 7.487, -9.218], [-2.201, 3.814, -9.215], [2.199, 1.222, -8.466], [-4.33, 5.141, -8.413], [-2.095, 8.781, -8.481], [4.257, 5.032, -8.456], [0.008, 4.974, -8.38], [2.173, 1.255, -5.757], [-4.346, 5.018, -5.757], [-2.173, 8.782, -5.757], [4.346, 5.018, -5.757], [0.0, 5.018, -5.757], [-4.346, 7.528, -4.877], [-2.173, 3.764, -4.877], [0.0, 7.528, -4.877], [0.0, 0.0, -4.877], [2.173, 3.764, -4.877], [-4.346, 7.528, -2.212], [-2.173, 3.764, -2.212], [0.0, 7.528, -2.212], [0.0, 0.0, -2.212], [2.173, 3.764, -2.212], [2.173, 1.255, -1.332], [-4.346, 5.018, -1.332], [-2.173, 8.782, -1.332], [4.346, 5.018, -1.332], [0.0, 5.018, -1.332], [2.173, 1.255, 1.332], [-4.346, 5.018, 1.332], [-2.173, 8.782, 1.332], [4.346, 5.018, 1.332], [0.0, 5.018, 1.332], [-4.346, 7.528, 2.212], [-2.173, 3.764, 2.212], [0.0, 7.528, 2.212], [0.0, 0.0, 2.212], [2.173, 3.764, 2.212], [-4.346, 7.528, 4.877], [-2.173, 3.764, 4.877], [0.0, 7.528, 4.877], [0.0, 0.0, 4.877], [2.173, 3.764, 4.877], [2.173, 1.255, 5.757], [-4.346, 5.018, 5.757], [-2.173, 8.782, 5.757], [4.346, 5.018, 5.757], [0.0, 5.018, 5.757], [2.163, 1.224, 8.41], [-4.338, 4.999, 8.399], [-2.191, 8.87, 8.387], [4.394, 4.973, 8.39], [-0.014, 5.034, 8.396], [2.171, 3.762, 9.217], [-2.166, 3.721, 9.235], [-0.05, 7.567, 9.247], [-4.308, 7.52, 9.295], [0.02, 0.023, 9.461], [2.136, 3.74, 11.825], [-2.204, 3.552, 11.854], [-0.138, 7.546, 11.857], [-4.312, 7.391, 11.9], [0.078, 0.081, 12.148], [-0.104, 5.022, 12.644], [-4.363, 4.822, 12.711], [-6.309, 8.839, 12.898], [4.226, 4.879, 12.967], [-2.21, 8.912, 13.219], [1.958, 7.238, 14.962], [-4.444, 9.021, 15.047], [-0.528, 2.711, 15.302], [0.02, 5.283, 15.294], [-5.295, 6.563, 15.438], [3.678, 5.079, 15.67], [-0.949, 8.822, 15.758], [-2.412, 6.595, 16.003], [1.972, 2.963, 15.957], [-7.153, 7.986, 16.41], [-2.589, 4.163, 16.398], [5.554, 3.283, 16.905], [0.798, 7.156, 17.431], [-3.125, 8.387, 17.787], [1.377, 4.69, 17.855], [-0.448, 2.332, 17.954], [-4.855, 6.043, 18.009], [-1.467, 5.742, 18.603], [2.911, 2.04, 18.619], [-7.456, 7.293, 18.758], [-3.213, 3.393, 18.66], [3.869, 4.679, 18.819], [-0.739, 8.573, 18.948], [0.43, 3.997, 20.066], [-4.004, 7.795, 20.117], [-3.641, 5.305, 20.518], [0.744, 1.548, 20.542], [-3.198, 10.524, 20.496], [1.096, 6.785, 20.461], [-1.926, 2.689, 21.173], [-6.376, 6.499, 21.244], [-1.599, 7.928, 21.224], [2.867, 4.203, 21.168], [-5.56, 9.272, 21.604], [-1.164, 5.484, 21.434], [-0.254, 0.917, 22.759], [-4.794, 4.691, 22.722], [2.346, 6.02, 22.983], [-2.12, 9.648, 23.056], [-3.825, 7.354, 23.036], [0.598, 3.793, 22.959]]}, "structure_relaxed_in_r2scan": {"lattice_angstrom": [[6.519, 3.764, 0.0], [-8.692, 7.528, 0.0], [-2.963, -1.718, 40.482]], "species": ["Ga", "Ga", "Sc", "Sc", "Ga", "Ga", "Ga", "Ga", "Ga", "Ga", "Ga", "Ga", "Ga", "Sc", "Sc", "Sc", "Sc", "Se", "Sc", "Se", "Se", "Se", "Se", "Se", "Cd", "Cd", "Cd", "Cd", "Cd", "Se", "Se", "Se", "Se", "Se", "Cd", "Cd", "Cd", "Cd", "Cd", "Se", "Se", "Se", "Se", "Se", "Cd", "Cd", "Cd", "Cd", "Cd", "Se", "Se", "Se", "Se", "Se", "Cd", "Cd", "Cd", "Cd", "Cd", "Se", "Se", "Se", "Se", "Se", "Cd", "Cd", "Cd", "Cd", "Cd", "Se", "Se", "Se", "Se", "Se", "Cd", "Cd", "Cd", "Cd", "Cd", "Se", "Se", "Se", "Se", "Se", "Cd", "Cd", "Cd", "Cd", "Cd", "Se", "Se", "Se", "Se", "Se", "Ga", "Sc", "Se", "Sc", "Se", "Sc", "Sc", "Ga", "Ga", "Ga", "Ga", "Ga", "Ga", "Ga", "Ga", "Sc", "Sc", "Sc", "Sc", "Ga", "Ga", "Ga", "Ga", "Ga", "Ga", "Ga", "Ga", "Sc", "Sc", "Sc", "Sc", "Ga", "Ga", "Ga", "Ga", "Ga", "Ga", "Ga", "Ga", "Sc", "Sc"], "cartesian_positions_angstrom": [[0.675, 6.423, -17.014], [-3.249, 10.327, -16.546], [-4.056, 5.04, -16.656], [0.306, 1.51, -16.543], [-3.395, 7.848, -16.151], [1.35, 4.095, -15.935], [-7.003, 6.85, -15.276], [3.116, 1.827, -15.124], [-1.779, 3.34, -14.999], [-1.858, 6.142, -14.952], [4.272, 4.418, -15.022], [0.046, 7.979, -14.866], [2.24, 6.379, -14.868], [-3.013, 9.736, -13.649], [0.274, 4.809, -13.233], [-4.313, 4.9, -12.927], [-6.546, 8.198, -12.741], [-0.43, 9.297, -12.55], [3.79, 5.534, -12.487], [-4.013, 7.608, -12.131], [2.192, 3.287, -12.02], [-0.467, 0.491, -11.91], [-1.933, 4.248, -11.75], [1.365, 6.573, -11.502], [-4.246, 7.598, -9.437], [2.096, 3.706, -9.375], [-2.189, 11.295, -9.304], [0.11, 7.478, -9.286], [-2.21, 3.788, -9.139], [2.216, 1.199, -8.456], [-4.345, 5.14, -8.393], [-2.073, 8.775, -8.473], [4.281, 4.99, -8.433], [0.017, 4.978, -8.35], [2.173, 1.255, -5.757], [-4.346, 5.018, -5.757], [-2.173, 8.782, -5.757], [4.346, 5.018, -5.757], [0.0, 5.018, -5.757], [-4.346, 7.528, -4.877], [-2.173, 3.764, -4.877], [0.0, 7.528, -4.877], [0.0, 0.0, -4.877], [2.173, 3.764, -4.877], [-4.346, 7.528, -2.212], [-2.173, 3.764, -2.212], [0.0, 7.528, -2.212], [0.0, 0.0, -2.212], [2.173, 3.764, -2.212], [2.173, 1.255, -1.332], [-4.346, 5.018, -1.332], [-2.173, 8.782, -1.332], [4.346, 5.018, -1.332], [0.0, 5.018, -1.332], [2.173, 1.255, 1.332], [-4.346, 5.018, 1.332], [-2.173, 8.782, 1.332], [4.346, 5.018, 1.332], [0.0, 5.018, 1.332], [-4.346, 7.528, 2.212], [-2.173, 3.764, 2.212], [0.0, 7.528, 2.212], [0.0, 0.0, 2.212], [2.173, 3.764, 2.212], [-4.346, 7.528, 4.877], [-2.173, 3.764, 4.877], [0.0, 7.528, 4.877], [0.0, 0.0, 4.877], [2.173, 3.764, 4.877], [2.173, 1.255, 5.757], [-4.346, 5.018, 5.757], [-2.173, 8.782, 5.757], [4.346, 5.018, 5.757], [0.0, 5.018, 5.757], [2.175, 1.228, 8.432], [-4.343, 5.001, 8.414], [-2.166, 8.865, 8.4], [4.411, 4.978, 8.418], [-0.018, 5.057, 8.41], [2.169, 3.777, 9.188], [-2.165, 3.738, 9.233], [-0.035, 7.568, 9.295], [-4.289, 7.52, 9.267], [0.038, 0.013, 9.442], [2.123, 3.777, 11.824], [-2.208, 3.665, 11.878], [-0.092, 7.589, 11.945], [-4.234, 7.466, 11.9], [0.188, 0.072, 12.171], [-0.083, 5.05, 12.702], [-4.352, 4.908, 12.799], [-6.243, 8.889, 12.821], [4.306, 4.938, 12.782], [-2.191, 8.9, 13.244], [1.993, 7.218, 15.03], [-4.374, 8.895, 15.197], [-0.078, 2.355, 15.166], [0.006, 5.067, 15.375], [-5.717, 6.639, 15.306], [3.954, 5.205, 15.433], [-1.022, 8.674, 15.887], [-2.604, 6.547, 16.014], [2.225, 3.155, 16.052], [-6.944, 8.26, 16.588], [-2.548, 4.152, 16.467], [5.368, 3.288, 17.179], [0.857, 7.08, 17.412], [-3.214, 8.365, 17.832], [1.36, 4.648, 17.926], [-0.482, 2.379, 17.873], [-4.88, 5.998, 17.883], [-1.418, 5.666, 18.553], [2.909, 2.003, 18.751], [-7.584, 7.219, 18.678], [-3.265, 3.381, 18.688], [3.805, 4.696, 18.882], [-0.725, 8.493, 18.865], [0.371, 3.96, 20.115], [-4.04, 7.743, 20.149], [-3.696, 5.254, 20.453], [0.681, 1.507, 20.509], [-3.242, 10.512, 20.48], [1.054, 6.758, 20.494], [-1.962, 2.686, 21.19], [-6.403, 6.455, 21.191], [-1.627, 7.966, 21.179], [2.818, 4.241, 21.238], [-5.631, 9.273, 21.593], [-1.223, 5.509, 21.413], [-0.316, 0.912, 22.752], [-4.804, 4.692, 22.688], [2.353, 6.074, 23.098], [-2.121, 9.68, 23.102], [-3.816, 7.344, 23.0], [0.55, 3.897, 22.981]]}}], "notes_on_the_results": {"notes": ["in cells 1, 2 and 3 the two interfaces together are rich in the semiconductor's anions, as the search could choose among a face's endings and add atoms; a real contact with fewer to draw on could have another barrier", "the chemical potentials given are in the middle of the range that the two crystals allow; the search could add or remove atoms at those, as if from a reservoir, and the interface energy includes what that gained; had the two crystals been their only source, with pure elements left over, the same cells would give about 0.6 J/m², or less if those elements reacted in turn", "at electron barriers under 0.16 eV the Fermi level is inside r²SCAN's own conduction band, whose electrons may hold the barrier up", "the calculated gap is 0.2 to 0.4 eV narrower than the measured one"]}, "run_times": ["structure search with the learned potential PET-MAD, 6 runs (113 to 189 atoms): 516 to 855 s each on 16 vCPUs (AMD EPYC).", "r²SCAN relaxation in our DFT code, 3 runs (113 to 136 atoms): 115 to 517 s each on 16 vCPUs (AMD EPYC, Intel Xeon).", "r²SCAN single point in our DFT code (113 atoms): 909 s on 16 vCPUs (AMD EPYC).", "r²SCAN single point in our DFT code, 2 runs (135 to 136 atoms): 138 to 280 s each on 60 vCPUs (AMD EPYC)."]}